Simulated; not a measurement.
{"formula": "SrCuSn2", "space_group": "Cmcm", "property": "dilute substitutional solute", "of": {"solute": "As"}, "method": {"name": "r²SCAN supercell, relaxed in a fixed cell and corrected for its strain", "program": "dft", "known_error": "In pure non-magnetic metals, plain r²SCAN missed 22 measured heats of solution by 0.13 eV on average and up to 0.5, 32 changes of volume by 0.6 Å³ and up to 3.8, with transition metals' the worst, and 18 bindings with a vacancy by 0.07 eV and up to 0.2, and all three heats at saturation were 0.3 to 0.7 eV too high; no compound was checked."}, "notes": ["One atom of As took the place of one of Sn or Cu or Sr in a supercell of 48 atoms that repeats every 10.3 Å, and the atoms were relaxed in the fixed cell. Each of four unlike sites was calculated.", "An element's sites are numbered in the order in which the structure lists them.", "The values leave out spin–orbit coupling."], "structure": {"cell": {"a": 4.616, "b": 19.429, "c": 4.543}, "sites": [["Sr", "4c", 0, 0.1084, 0.25], ["Cu", "4c", 0, 0.3244, 0.25], ["Sn", "4c", 0, 0.4566, 0.25], ["Sn", "4c", 0, 0.7496, 0.25]], "relaxed_in": "r²SCAN", "starting_structure": "a measured one from the Crystallography Open Database"}, "values": {"replaces": "Sn", "site": ["Sn", "4c", 0, 0.4566, 0.25], "heat_of_solution_from_its_element_eV": -0.64, "chemical_potential_of_the_replaced_atom_for_that_heat_from_its_element_eV": -0.27, "heat_of_solution_at_saturation_eV": 0.6, "change_of_volume_Å3_per_solute_atom": -9.6}, "ground_state": {"method": "r²SCAN", "program": "dft", "energy_above_hull_meV_per_atom": 0, "magnetic_order": "none"}, "notes_on_the_results": {"notes": ["Its heat of solution on Sn1 is −0.64 eV, counted from black As (space group Cmce, not its usual form), so dissolving it gives off heat. That is for the growth of the host that favours the solute most, with a chemical potential, counted from the element at 0 K, of −0.27 eV for Sn, in equilibrium with solid SrCu₂Sn₂ from the Materials Project and solid SrSn from the Materials Project. The heat would be −0.38 eV on Sn2, 0.72 eV on Cu and 1.23 eV on Sr, in the growth that favours each. So those differences needn't be site preferences. The As prefers the site of Sn1 to that of Cu by 1.42 eV where the host is grown poorest in Sn, the site of Sn1 to that of Cu by 1.09 eV where it is poorest in Cu, and the site of Sn1 to that of Cu by 1.13 eV where it is poorest in Sr. At saturation the heat on Sn1 is 0.60 eV, with chemical potentials, counted from the elements at 0 K, of −0.96 eV for As and 0.00 eV for Sn, in equilibrium with elemental Sn and solid SrCuAs from the Materials Project. The higher the heat at saturation, the less dissolves.", "With the As on Sn1, relaxing moves the nearest atoms: 1 Cu by 0.09 Å inwards; 2 Sn by 0.05 Å inwards. The As stays on the site, and as nearest neighbours has 1 Cu at 2.46 Å and 2 Sn at 2.78 Å. By the cell's stress and the host's bulk modulus, each atom of As would shrink the crystal by 9.6 Å³, or 38% of a mean atom's volume. This state has no moments, and no run started with one on the solute.", "On Sn2 the As would change the volume by −6.9 Å³, and has 4 Cu at 2.56 to 2.62 Å. On Cu it would change the volume by +17.5 Å³, and has 5 Sn at 2.67 to 2.96 Å. On Sr it would change the volume by −1.0 Å³, ends 1.56 Å off the site, and has 4 Sn at 2.80 to 2.98 Å and 1 Sr at 3.26 Å.", "No site between the atoms was calculated. Each cell was relaxed again after the As had been pushed 0.3 Å off its place, so that no symmetry could hold it. That gained no more than 0.02 eV. A lower form may still have been missed. Zero-point motion and the entropy of vibrations are left out."]}, "run_times": {"this_property": ["Choice of a supercell: 2 s on 16 vCPUs (Intel Xeon).", "r²SCAN single point, 11 runs: from 45 s (8 atoms, 864 k-points) to 6.2 min (48 atoms, 144 k-points) on 16 vCPUs, summing to 30 min.", "r²SCAN relaxation in a fixed cell, 12 runs (48 atoms, 12 k-points): from 40 s (4 steps) to 89 s (12 steps) on 16 vCPUs (AMD EPYC), summing to 12 min.", "Together these used 11 vCPU-hours.", "Its runs, timed or not, include those on the perfect crystal, but not any shared ones behind its elements' energies and its competing phases."]}}